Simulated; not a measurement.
{"formula": "Cs2Rb3NpO6", "space_group": "C2/m", "property": "spin–orbit splittings at the band edges", "method": {"name": "r²SCAN with spin–orbit coupling", "program": "dft", "known_error": "In our tests on 11 semiconductors with no atom heavier than tellurium, r²SCAN's split-off energies were typically 5% under the measured ones (in Carrier and Wei, arXiv:cond-mat/0403409), while its gaps are usually too narrow, and its spin splittings have had only one test against measurement (Sakano et al., arXiv:1205.3005)."}, "notes": ["The bands, and so the gap, were made self-consistent with spin–orbit coupling, with no atom moved.", "The crystal has an inversion, which with time reversal keeps every level twofold, so no band's spins are split.", "Coordinates of k are in the reciprocal axes of the conventional cell.", "The remaining notes are on the crystal's structure and ground state.", "Where empty 5f levels set the gap, that in r²SCAN can be far narrower than a hybrid functional's, and we haven't tested it against measurement.", "With spin–orbit coupling a gap in r²SCAN is usually too narrow, so it needn't be nearer the real one than the gap without."], "values": {"r²SCAN_gap_without_the_coupling_eV": 1.55, "r²SCAN_gap_with_the_coupling_eV": 1.25, "valence_top_at": "zone-boundary point k = (0.5, 0.5, −0.5)", "conduction_bottom_at": "zone-boundary point k = (0, 0, 0.5)", "valence_spin_splitting_meV": 0, "valence_spin_splitting_coefficient_α_eV_Å": 0, "conduction_spin_splitting_meV": 0, "conduction_spin_splitting_coefficient_α_eV_Å": 0}, "structure": {"cell": {"a": 7.081, "b": 12.206, "c": 6.617, "beta": 111.56}, "sites": [["Cs", "4g", 0, 0.1672, 0], ["Rb", "2c", 0, 0, 0.5], ["Rb", "4h", 0, 0.3399, 0.5], ["Np", "2b", 0, 0.5, 0], ["O", "4i", 0.3292, 0, 0.188], ["O", "8j", 0.1814, 0.3828, 0.1957]], "relaxed_in": "r²SCAN", "starting_structure": "a calculated one from the Alexandria database"}, "ground_state": {"method": "r²SCAN", "program": "dft", "energy_above_hull_meV_per_atom": 13, "magnetic_order": "none"}, "notes_on_the_results": {"notes": ["Without the coupling, the valence edge at the zone-boundary point k = (0.5, 0.5, −0.5) has three levels within 309 meV. With it, the second pair of levels there lies 240 meV lower than the first, and the third 536 meV lower. The closest fit to one threefold level has a split-off energy of 354 meV. That doesn't count as a value, since levels so far apart may be unrelated, and fit by chance.", "Without the coupling, the conduction edge isn't a threefold level that lies clear of the other bands, so it gets no split-off energy."]}, "run_times": {"this_property": ["r²SCAN+SOC single point with band energies (12 atoms, 36 k-points, with a search for the band edges over many further k-points): 4.0 min on 16 vCPUs (Intel Xeon)."]}}